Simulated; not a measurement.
{"formula": "Pd6Pt2Bi", "space_group": "C2/m", "property": "optical response and colour of a metal", "method": {"name": "r²SCAN", "program": "dft", "known_error": "In our tests on 21 metals, its reflectance near 633 nm missed the measured one by 4 percentage points in the median, but by 19 to 28 in copper, TiN and AuAl₂, and in an earlier test by 38 in VN."}, "notes": ["The spectrum is that of independent particles, without local fields or spin–orbit coupling. The free electrons' damping isn't calculated, but taken as 0.1 eV. The transitions between bands are smeared by 0.1 eV, and their lifetimes, which would smooth peaks and dips, are left out.", "A reflectance is a flat surface's at normal incidence, and the colour is that of its mirror reflection in daylight. They and ε are means over polarisations. The film is free-standing and has that mean ε, and the sunlight is AM1.5G. The sphere is far smaller than the wavelength, and a value for a range is a mean over photon energy.", "The lowest plasmon is taken as the first energy at which ε₁ rises through zero with an ε₂ under 2, or under 5 if that zero is sharp."], "values": {"unscreened_plasma_energy_of_free_electrons_eV": 4.05, "least_unscreened_plasma_energy_over_polarisations_eV": 3.39, "polarisation_of_plasmon_and_onset": "in the direction in which the crystal conducts best", "lowest_plasmon_eV": null, "interband_onset_eV": null, "reflectance_percent": {"450 nm": 60, "550 nm": 64, "633 nm": 67, "650 nm": 67}, "permittivity_at_633_nm": {"ε1": -12, "ε2": 22}, "interband_ε2": {"0.5 eV": 127, "0.75 eV": 74, "1 eV": 52, "1.25 eV": 40, "1.5 eV": 32, "2 eV": 21, "3 eV": 12, "5 eV": 5.8}, "plasmonic_quality_−ε1/ε2_at_633_nm": 0.52, "colour_CIELAB": {"L*": 84, "a*": 1, "b*": 3, "C*": 3}, "sunlight_absorbed_by_an_opaque_piece_percent": 31, "daylight_through_a_10_nm_film_percent": 21, "width_of_hyperbolic_range_eV": 0.0, "absorption_of_a_small_sphere_in_water_um2_per_um3": {"400 to 700 nm": 15, "700 to 1350 nm": 3.6}, "mean_interband_ε2_from_800_to_2500_nm": 59}, "structure": {"cell": {"a": 11.67, "b": 4.068, "c": 6.355, "beta": 107.9}, "sites": [["Pd", "4i", 0.1122, 0, 0.6644], ["Pd", "4i", 0.2238, 0, 0.3359], ["Pd", "4i", 0.3321, 0, 0.0009], ["Pt", "4i", 0.4424, 0, 0.6548], ["Bi", "2a", 0, 0, 0]], "relaxed_in": "r²SCAN", "starting_structure": "a calculated one from the Alexandria database"}, "ground_state": {"method": "r²SCAN", "program": "dft", "energy_above_hull_meV_per_atom": 45, "magnetic_order": "none"}, "notes_on_the_results": {"notes": ["The free electrons' plasma energy is 4.05 eV (4.4 nearly perpendicular to the bc plane, 4.3 along b and 3.4 at 5° from c). The plasmon is given for light polarised in the direction in which the crystal conducts best. That polarisation's ε₁ first rises through zero at 7.09 eV, but with an ε₂ of 3.7 that is too damped to count as a plasmon. With such a loss a zero counts only if its width is under a fifth of its energy, and this one's width is more than that energy. That polarisation has no plasmon up to 24 eV.", "For light polarised in the direction in which the crystal conducts best, the ε₂ of the transitions between bands is already over 1 at 0.3 eV, the lowest energy that is looked at, so no onset is given.", "At 633 nm, depending on the polarisation, the reflectance runs from 65 to 70%, a contrast of 5 points.", "The absorption of a small sphere of it in water has no strong, clear peak between 0.5 and 5 eV, but rises to 83 μm² per μm³ by 5 eV. The sphere's plasmon needs ε₁ near −3.5 and a small ε₂.", "From 7.00 eV to 8 eV, the highest that is looked at, ε₁ is negative for one polarisation and positive for another. But to count as hyperbolic it has to be larger in size than ε₂ in both, and no such range is 0.05 eV wide. Within that stretch it comes nearest at 7.20 eV, where ε is −0.62 + 3.6i nearly perpendicular to the ab plane and 0.16 + 3.8i at 9° from a."]}, "run_times": {"this_property": ["r²SCAN single point with independent-particle optics (9 atoms, 432 k-points, 165 bands, k·p interpolation between the k-points): 4.4 min on 4 vCPUs (AMD EPYC)."]}}